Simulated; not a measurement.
{"formula": "Na2MgSi5O12", "space_group": "P2/c", "property": "point defect", "of": {"defect": "Mg vacancy"}, "method": {"name": "r²SCAN supercell at one k-point, searched from several starting structures in PBEsol, corrected for its size, and set against HSE06's band edges", "program": "VASP 6.6.1, with our DFT code for the band edges and the permittivity, and pydefect 0.10.1 for the correction"}, "notes": ["Charges from +4 to −2 were calculated, in a supercell of 120 atoms whose images lie 10.1 Å apart. There, at one mean-value k-point, away from Γ, VASP relaxed 52 defect structures with PBEsol, and then, with r²SCAN, the best at each charge that the defect held. A relaxation stops, often at its first step in the second functional, once it is predicted to gain under 4 meV more in the first or 8 meV in the second, and that gain is counted. One that runs out of steps may have up to 50 meV left. The size correction (after Kumagai and Oba) uses a static permittivity of 6.5 to 7.7 by axis.", "Only the nearest neighbours are listed, so longer bonds may be left out.", "The remaining notes are on the crystal's structure and ground state.", "The gap in r²SCAN is typically 20 to 30% too narrow, by our tests."], "caution": "Some of these results are doubtful; see the notes after them.", "values": {"stable_charges": null, "transition_levels": null, "formation_energy_with_fermi_level_at_valence_band_top_eV": null, "formation_energy_with_fermi_level_in_mid_gap_eV": null}, "structure": {"cell": {"a": 5.272, "b": 8.629, "c": 9.236, "beta": 104.62}, "sites": [["Na", "2e", 0, 0.052, 0.25], ["Na", "2f", 0.5, 0.4571, 0.25], ["Mg", "2e", 0, 0.6553, 0.25], ["Si", "2f", 0.5, 0.8469, 0.25], ["Si", "4g", 0.1989, 0.3351, 0.4628], ["Si", "4g", 0.3182, 0.1515, 0.0448], ["O", "4g", 0.0854, 0.2472, 0.0924], ["O", "4g", 0.1929, 0.4942, 0.9018], ["O", "4g", 0.2606, 0.1558, 0.8621], ["O", "4g", 0.3004, 0.307, 0.6439], ["O", "4g", 0.3168, 0.0151, 0.6243], ["O", "4g", 0.3994, 0.2336, 0.3872]], "relaxed_in": "r²SCAN", "starting_structure": "a measured one from the Crystallography Open Database"}, "ground_state": {"method": "r²SCAN", "program": "our DFT code", "energy_above_hull_meV_per_atom": 13, "magnetic_order": "none"}, "notes_on_the_results": {"notes": ["The band edges are HSE06's, by our DFT code, 7.0 eV apart. Aligned by the mean electrostatic potential, HSE06's valence-band top lies 0.86 eV below r²SCAN's, and its conduction-band bottom 0.22 eV above r²SCAN's, whose gap is 5.92 eV with the supercell's settings. Unless it is said below, a deep level stays put while those edges move, so its depth changes by that edge's shift.", "The defect's levels aren't settled, since at a charge of +2, 0 and −1 a run didn't finish or didn't settle.", "The study goes on without counting those runs of the defect, so none of the numbers below is settled. As the Fermi level rises through the gap, the defect's charge goes from +2 to +1, then −1, then −2. (+2/+1) lies 0.41 eV above the valence-band top and 6.60 eV below the conduction-band bottom. (+1/−1) isn't settled: it comes out 0.98 eV above the valence-band top and 6.02 eV below the conduction-band bottom, but would move towards the trapped hole's level by as much as that one is too deep, divided by its change of charge. The crossing (+1/−2) doesn't depend on that, and lies 1.67 eV above the valence-band top. (−1/−2) lies 3.03 eV above the valence-band top and 3.97 eV below the conduction-band bottom: its hole traps itself on a single O (one with 2 Na and 1 Si neighbours). That comes from the closed shell's own orbital, counted from the band edge, which avoids the self-interaction that spreads such a carrier. This level moves with that edge, so HSE06's shift is no part of its depth.", "At a charge of −2, its 6 nearest O (at first 1.99 to 2.21 Å away) move about 0.15 Å outwards. At a charge of +1, with one unpaired electron and 70% of the atoms' spin on one O, one O atom nearby moves 1.6 Å, and then has 1 O at 1.38 Å. At a charge of +2, one O atom nearby moves 1.8 Å, into the empty site, and then has 2 O at 1.43 to 1.52 Å. At a charge of −1 the defect has the trapped hole. 69% of its orbital is on one O, with 23% on another O nearby. The first O's bond to Si, of 1.55 Å, lengthens by 0.06 Å, and its 2 bonds to Na, of 2.33 to 2.82 Å, lengthen by between 0.20 and 0.33 Å. The O moves 0.24 Å relative to those neighbours. Farther out, one O at 2.95 Å moves most, by 0.37 Å inwards.", "Formation energy, not settled: 1.72 eV with the Fermi level in mid-gap (3.32 eV at the valence-band top and −5.29 eV at the conduction-band bottom), under the conditions of growth that favour the defect most, with a chemical potential, counted from the element at 0 K, of −5.18 eV for Mg, in equilibrium with O₂ gas at 1000 K and 1 bar, solid SiO₂ from the Materials Project, solid Na₂Si₂O₅ from the Materials Project and solid Na₂Mg₂Si₆O₁₅. Under the conditions that favour it least, it costs 3.43 eV more. Where the energy is below zero, the defect would form until it had moved the Fermi level. These energies put the crystal 13 meV per atom above its competing phases of other formulas, which is within the functional's error, so it is taken as level with them, which narrows the chemical potentials' range or fixes them.", "At a charge of −1 the defect can capture an electron from the conduction-band bottom, which frees 3.97 eV. Its luminescence isn't settled, since its levels aren't, so these numbers are only for information. The atoms then move, by 3.2 amu^½ Å in mass-weighted distance, and give 1.68 eV to phonons, so the emission peaks at 2.29 eV. Of that relaxation, 0.39 eV is the correction for the cell's size, mostly for the ions' polarisation beyond it. The motion and its forces are only those within the cell. By the forces that set off that motion, the phonons' mean energy is 76 meV, and so the Huang–Rhys factor is 22. That makes the band 0.84 eV wide at half its height in the cold, and 0.89 eV at 300 K. The two states' parabolas cross 0.78 eV up, which is the classical barrier to capture without light. Any error in HSE06's gap passes into these energies.", "At a charge of +4, +2, 0 and −1 at least one starting structure didn't settle, or rearranged the whole cell, and is left out. At a charge of 0 or above, the vacancy's holes can bond the anions around it in many ways. So further starting structures brought those anions together, or moved one towards the empty site. The most promising new structures, if any, were also relaxed in r²SCAN, and count where it finds them clearly lower. A still lower one isn't ruled out."], "on_the_method": {"known_error": "This sort of defect wasn't checked systematically, but donors' levels deeper than 0.1 eV were 0.4 eV from measured ones on average, and anion vacancies' 0.6 eV; formation energies were 0.5 eV off for Schottky and Frenkel pairs, nearly all in halides, and a like calculation of neutral oxygen vacancies was 0.8 eV off."}}, "run_times": {"this_property": ["Our DFT code, r²SCAN single point (40 atoms, 24 k-points): 16 s on 4 vCPUs (AMD EPYC).", "Our DFT code, HSE06 single point with band energies (40 atoms, 16 k-points, bands at 1 k-point): 2.4 min on 16 vCPUs (Intel Xeon).", "Our DFT code, r²SCAN single point with band energies (40 atoms, 54 k-points, bands at 4 k-points): 10 s on 16 vCPUs (Intel Xeon).", "Our DFT code, r²SCAN DFPT Γ-point phonons, permittivity and Born charges with their ground state (40 atoms, 24 k-points, further k-points of its own for the field's response): 1.7 min on 16 vCPUs (AMD EPYC).", "pydefect, finite-size charge corrections, 54 runs: 2 to 12 s each on 4 vCPUs, summing to 2.9 min.", "Its runs, timed or not, include those on the perfect crystal, and any on an element, but not those behind its hull of competing phases."]}}